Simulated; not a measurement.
{"formula": "C18H14FNO3S", "space_group": "P-1", "property": "relaxed structure and formation energy", "method": {"name": "r²SCAN+rVV10", "program": "dft", "known_error": "On molecular and organic crystals with hydrogen in our tests, none with a Hubbard U, it put 14 formation energies 0.1 eV per atom below their measured enthalpies, and made volumes 5% too small, on average. Its competing phases and elements may have used any of our builds. Put on one zero, their energies agreed within 0.13 meV per atom in nine of ten, but about one magnetic run in fifty ended in another state."}, "notes": ["The hull is built from a list of measured and predicted phases of these elements, in the same method. Most of those were relaxed by a learned potential and then loosely by DFT, which in a few left the potential's cell as it was.", "The formation energy leaves out zero-point energy, which matters with so much hydrogen, and in our tests those of compounds rich in N–H bonds lay 0.06 to 0.19 eV per atom below their measured enthalpies.", "The cohesive energy is relative to free atoms, and not to free molecules.", "An organic compound can lie far above the hull and still keep, since its bonds change only over high barriers.", "The groups are judged by their atoms' distances, and leave out bonds to metals.", "A label such as C1 counts that element's sites, in the structure's order.", "The formation energy is relative to graphite, H₂ molecules, O₂ molecules, N₂ molecules, orthorhombic S₈ and F₂ molecules.", "Our list of phases has no other structure of this formula, so none was compared.", "In a crystal of molecules, the gap in r²SCAN+rVV10 was typically 35 to 45% narrower than by G₀W₀ in our tests."], "structure": {"cell": {"a": 8.081, "b": 9.419, "c": 11.314, "alpha": 102.22, "beta": 108.69, "gamma": 103.03}, "sites": [["C", "2i", 0.0335, 0.4785, 0.1854], ["C", "2i", 0.0666, 0.3513, 0.1241], ["C", "2i", 0.1469, 0.6229, 0.2026], ["C", "2i", 0.2113, 0.3631, 0.0817], ["C", "2i", 0.2095, 0.1689, 0.6391], ["C", "2i", 0.2229, 0.1206, 0.5185], ["C", "2i", 0.2358, 0.3228, 0.6951], ["C", "2i", 0.2285, 0.8153, 0.6943], ["C", "2i", 0.2341, 0.7726, 0.5707], ["C", "2i", 0.2621, 0.2276, 0.4561], ["C", "2i", 0.2741, 0.4287, 0.6307], ["C", "2i", 0.2868, 0.3813, 0.5098], ["C", "2i", 0.2925, 0.638, 0.161], ["C", "2i", 0.3253, 0.5082, 0.1014], ["C", "2i", 0.3897, 0.8614, 0.8056], ["C", "2i", 0.3997, 0.7755, 0.5569], ["C", "2i", 0.4399, 0.1819, 0.3317], ["C", "2i", 0.4444, 0.1381, 0.2066], ["H", "2i", 0.0806, 0.5374, 0.783], ["H", "2i", 0.1191, 0.724, 0.2472], ["H", "2i", 0.0998, 0.8147, 0.7047], ["H", "2i", 0.1083, 0.7363, 0.484], ["H", "2i", 0.18, 0.087, 0.6898], ["H", "2i", 0.1612, 0.0396, 0.1072], ["H", "2i", 0.2041, 0.0016, 0.4732], ["H", "2i", 0.2287, 0.3597, 0.7902], ["H", "2i", 0.2952, 0.5488, 0.6743], ["H", "2i", 0.316, 0.4615, 0.4575], ["H", "2i", 0.3812, 0.75, 0.1739], ["H", "2i", 0.3879, 0.8963, 0.9026], ["H", "2i", 0.4043, 0.7424, 0.4606], ["H", "2i", 0.4382, 0.5193, 0.0689], ["O", "2i", 0.0668, 0.1073, 0.8905], ["O", "2i", 0.2711, 0.179, 0.3341], ["O", "2i", 0.4031, 0.2444, 0.9711], ["N", "2i", 0.2776, 0.09, 0.0945], ["S", "2i", 0.2404, 0.1958, -0.0029], ["F", "2i", 0.045, 0.7884, 0.8968]], "relaxed_in": "r²SCAN+rVV10", "before_relaxation": {"source": "a measured one from the Crystallography Open Database", "space_group": "P-1", "cell": {"a": 8.196, "b": 9.587, "c": 11.427, "alpha": 101.23, "beta": 108.69, "gamma": 103.61}, "sites": [["C", "2i", 0.0344, 0.4769, 0.1808], ["C", "2i", 0.0651, 0.3518, 0.1223], ["C", "2i", 0.1492, 0.6174, 0.1982], ["C", "2i", 0.2092, 0.3619, 0.0823], ["C", "2i", 0.2097, 0.1727, 0.6376], ["C", "2i", 0.2228, 0.1256, 0.519], ["C", "2i", 0.2317, 0.3215, 0.6899], ["C", "2i", 0.2403, 0.8185, 0.6945], ["C", "2i", 0.2452, 0.7767, 0.5728], ["C", "2i", 0.2589, 0.2304, 0.4552], ["C", "2i", 0.2668, 0.4248, 0.624], ["C", "2i", 0.28, 0.379, 0.5053], ["C", "2i", 0.2944, 0.6308, 0.1591], ["C", "2i", 0.325, 0.5033, 0.102], ["C", "2i", 0.3991, 0.861, 0.8039], ["C", "2i", 0.4072, 0.7768, 0.5588], ["C", "2i", 0.4354, 0.184, 0.3321], ["C", "2i", 0.4385, 0.141, 0.2088], ["H", "2i", 0.0639, 0.5328, 0.7911], ["H", "2i", 0.1284, 0.705, 0.2371], ["H", "2i", 0.1287, 0.8182, 0.703], ["H", "2i", 0.1365, 0.7476, 0.4982], ["H", "2i", 0.1856, 0.1022, 0.6828], ["H", "2i", 0.1883, 0.0103, 0.0822], ["H", "2i", 0.2073, 0.0231, 0.4823], ["H", "2i", 0.2228, 0.3533, 0.7711], ["H", "2i", 0.282, 0.5272, 0.6603], ["H", "2i", 0.3031, 0.4492, 0.4595], ["H", "2i", 0.373, 0.7274, 0.1715], ["H", "2i", 0.3965, 0.8913, 0.8873], ["H", "2i", 0.4101, 0.7502, 0.4752], ["H", "2i", 0.4254, 0.5127, 0.0762], ["O", "2i", 0.067, 0.112, 0.896], ["O", "2i", 0.2676, 0.1828, 0.3339], ["O", "2i", 0.3973, 0.2466, 0.9747], ["N", "2i", 0.2728, 0.0955, 0.098], ["S", "2i", 0.2374, 0.1979, 0.0006], ["F", "2i", 0.0487, 0.7851, 0.8975]]}}, "values": {"formation_energy_eV_per_atom": -0.171, "energy_above_hull_meV_per_atom": 268, "cohesive_energy_eV_per_atom": 5.14, "band_gap_eV": 3.42, "gap_is_direct": false, "least_direct_gap_eV": 3.47, "density_g_per_cm3": 1.51, "volume_Å3_per_atom": 9.95, "magnetic_order": "none", "covalent_groups_of_non_metals_per_formula_unit": {"C18H14FNO3S": 1}, "dimensions_of_bonding": 0, "is_polar": false, "nearest_neighbours_Å": {"H–N": 1.02, "C–H": 1.08, "C–F": 1.34, "C–O": 1.37, "C–C": 1.38, "O–S": 1.43}, "neighbours": {"C1, C3, C5, C6, C7, C8, C9, C11, C12, C13, C14, C15 and C16": "1 H at 1.08 Å and 2 C at 1.38 to 1.39 Å (C–C–C 119 to 121°)", "C2": "1 F at 1.34 Å and 2 C at 1.38 and 1.39 Å", "C4": "2 C at 1.39 Å (119° apart) and 1 S at 1.77 Å", "C10 and C17": "2 C at 1.39 to 1.40 Å and 1 O at 1.37 to 1.39 Å", "C18": "2 C at 1.39 and 1.40 Å and 1 N at 1.42 Å", "H1, H2, H3, H4, H5, H7, H8, H9, H10, H11, H12, H13 and H14": "1 C at 1.08 Å", "H6": "1 N at 1.02 Å, facing 1 O at 2.05 Å (N–H···O 167°)", "O1 and O3": "1 S at 1.43 to 1.44 Å", "O2": "2 C at 1.37 and 1.39 Å (117° apart)", "N": "1 H at 1.02 Å, 1 C at 1.42 Å and 1 S at 1.64 Å (C–N–S 121°)", "S": "2 O at 1.43 and 1.44 Å (120° apart), 1 N at 1.64 Å and 1 C at 1.77 Å", "F": "1 C at 1.34 Å"}, "lowest_mixture_of_other_formulas": [{"formula": "C", "share_of_atoms": 0.447}, {"formula": "H2O", "space_group": "R-3", "share_of_atoms": 0.237, "formation_energy_eV_per_atom": -1.067, "structure_is_from": "the Materials Project"}, {"formula": "NH4F", "space_group": "P-43m", "share_of_atoms": 0.158, "formation_energy_eV_per_atom": -0.962, "structure_is_from": "our own calculations"}, {"formula": "CH4", "space_group": "I-43m", "share_of_atoms": 0.132, "formation_energy_eV_per_atom": -0.258, "structure_is_from": "the Materials Project"}, {"formula": "S", "share_of_atoms": 0.026}], "energy_above_that_mixture_meV_per_atom": 268}, "measured": ["Measured at 120 K: a = 8.196 Å, b = 9.587 Å, c = 11.427 Å, α = 101.23°, β = 108.69° and γ = 103.61° (Terada et al., Crystal Growth & Design, 2012; COD 4506179). The relaxed volume is 4.3% smaller. In the measured cell, the relaxed fractional coordinates put every atom but H within 0.10 Å of its measured place, and every H within 0.50 Å. A measured place of H is often rough, above all where it was found with X-rays, which hardly see H and put it too near the atom that it is bonded to."], "notes_on_the_results": {"notes": ["DFT reaches this structure both by itself and after a learned potential has taken the relaxation's first steps. No distortion of lower symmetry was looked for, except any that an order of spins or orbitals brings, so the crystal may be unstable against one.", "The strongest bonds, judged by their lengths, form separate C₁₈H₁₄O₃NSF groups, and the shortest contact between those is H–O at 2.05 Å. Between atoms other than H it is N–F at 2.97 Å.", "The NH₄F in the mixture lies 11 meV per atom below a measured form, which is in space group P6_3mc (COD 2107259).", "No moments survive from a start with parallel spins.", "The band gap is indirect, from the zone-boundary point k = (0, 0.5, 0) to the zone-boundary point k = (−0.5, 0.5, 0.5). The least direct gap lies at a point near k = (−0.35, 0.5, 0.4). Here k is in the reciprocal axes of the conventional cell."]}, "run_times": {"relaxation_and_ground_state": ["The learned potential PET-MAD, first guess at the structure, which DFT may not use (76 atoms): 64 s on 4 vCPUs (AMD EPYC).", "r²SCAN+rVV10 single point, 2 runs (76 atoms, 12 k-points, spin-polarised): 12 to 45 s each on 16 vCPUs.", "r²SCAN+rVV10 relaxation, 3 runs (76 atoms): from 24 s (60 k-points, 2 steps) to 37 s (12 k-points, 13 steps) on 16 vCPUs (AMD EPYC), summing to 86 s.", "r²SCAN+rVV10 single point with band energies, 3 runs (76 atoms, 12 k-points): from 12 s (bands at 15 k-points) to 29 s (bands at 44 k-points) on 16 vCPUs (AMD EPYC), summing to 66 s.", "Together these used 60 vCPU-minutes."]}}